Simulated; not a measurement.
{"material": "amorphous SiO₂/largely crystalline HfO₂ with an oxide layer of 75% Ti and 25% Tb", "family": "dipole layers between amorphous silica and largely crystalline hafnia", "design": {"dopant": "Tb", "codopant": "Ti", "share": 75}, "added_cations_1e14_per_cm2": {"Tb": 1.81, "Ti": 5.44}, "method": "Learned potentials made this structure. NEP89 quenched the two films, and PET-MAD relaxed them, and then, with every mass set to 25 u, melted the middle of the stack at 5000 K, held it at 3200 K for 4.5 ps, cooled it to 1400 K in 9 ps and then to 100 K, and relaxed it. r²SCAN in our DFT code at 500 eV (PAW, Γ point, dipole correction) then relaxed it for up to 12 steps, towards 0.12 eV/Å. Atoms tagged 0 stayed where the potentials put them, and those tagged 2 moved as one body. The undoped stacks' and crystalline oxides' values were calculated beforehand in our DFT code, with the same PAW files. A threshold shift is the vacuum step of a blank, which is the same stack with a layer of HfO₂, less this stack's. The learned potential is poor for open 4f shells, so it melted Y in place of Tb, and only the DFT relaxation tells the two apart. There Tb is trivalent, with its 4f electrons held in the core, so their levels are left out of the gap.", "check_against_measurements": "This method missed its check: for six elements, differences between mean shifts were 0.32 V off, where 0.25 was allowed and predicting no change gives 0.44. That supports a large change's direction, and not its size. The other quantities are unchecked. No measured shift was compared for Tb. Measured with Ti alone, in other stacks: about +0.25 V for 1 nm of its oxide (Maeng et al., Applied Physics Letters 96, 082905, 2010).", "limits": "There is no silicon channel, gate metal or fixed charge, and the layer was put at the interface by hand. The potentials have no explicit long-range electrostatics. PET-MAD's energies favour large dipoles more than r²SCAN's do, so it probably exaggerates differences between layers. The slab's free faces can set its gap. The melt's height is fixed by an assumed volume for each oxide, which the added thickness mostly repeats.", "note": "This is one small glass. Its step scatters from glass to glass by 0.6 to 1.2 V, depending on the layer, so only the mean of many is a prediction. A state's shares are as our DFT code divides it among the atoms, and another division would give other shares.", "caution": "Some of these results are doubtful; see the notes after them.", "zero_of_the_shifts": "The blank only adds HfO₂ to HfO₂, which should shift nothing, yet its vacuum step lies 0.26 ± 0.05 V from that of the stack with no layer, for an unknown cause. So the zero of these shifts is unsure by about that much, and those from the blank were mostly more negative than the measured ones. This layer's mean shift is negative from the blank and positive from the stack with no layer, so the calculation doesn't show which way it moves a threshold.", "threshold_shift_of_all_cells_V": {"mean": -0.127, "standard_error": 0.06, "cells": 128, "mean_from_the_stack_with_no_layer": 0.138}, "r2SCAN": {"vacuum_step_hafnia_less_silica_eV": -1.185, "slab_gap_eV": 2.626, "highest_filled_state_shares": {"O": 0.93, "Si": 0.0, "Hf": 0.05, "Ti": 0.02, "Tb": 0.0}, "lowest_empty_state_shares": {"O": 0.2, "Si": 0.01, "Hf": 0.0, "Ti": 0.78, "Tb": 0.0}, "threshold_shift_V": -0.441, "largest_force_left_eV_per_angstrom": 0.097, "dopants": {"Tb": {"effective_coordination_number": 4.63, "oxygen_bond_angstrom": 2.262, "share_of_its_oxygens_on_Si": 0.82, "share_of_its_oxygens_on_Hf": 0.36}, "Ti": {"effective_coordination_number": 4.45, "oxygen_bond_angstrom": 1.868, "share_of_its_oxygens_on_Si": 0.44, "share_of_its_oxygens_on_Hf": 0.52}}, "Si_O_Si_bridges": 39, "oxygens_on_one_Si": 18, "O_O_bonds": 0}, "structure_from_the_learned_potentials": {"cell_angstrom": [10.5, 10.5, 29.0], "elements": "O Si O O O O O O O O O O O Si Si Si O O Si Si O O O O Si Si O Si Si O Si O Si O O O O Si O Si Si O O O Si O O O O O Si O O O O O O O Si O Si O Si O O Si Si Si Si O O O O Hf O O O Hf O O O Hf O O Hf O O Hf Hf O O Hf O O O O Hf O O O O Hf Hf O Hf O Hf Hf O Hf O O O Hf O O Hf O O Hf O O O Hf Hf O Hf O O O O Hf Hf O O Hf O O O O O Hf O O Ti O O Ti O O O Ti O Ti Ti O O Tb O O O O Tb Ti O O O", "tags": "10011000111011110011001000001110011011000111110101101001111000011100110012112122211122112221111112212122222121121222112122112111221221122111222111111111111111111111111", "positions_angstrom": [[6.749, 1.171, 12.385], [8.002, 7.991, 5.994], [7.133, 3.147, 7.365], [7.974, 6.502, 9.346], [1.147, 6.121, 10.476], [8.863, 3.274, 5.457], [6.727, 7.056, 5.608], [1.797, 2.548, 8.444], [7.592, 7.788, 12.104], [8.212, 9.333, 16.484], [3.062, 7.804, 9.812], [3.029, 1.208, 6.53], [9.926, 10.434, 11.947], [6.73, 2.394, 11.36], [2.572, 1.302, 13.24], [5.0, 4.897, 11.426], [7.755, 9.486, 5.332], [6.931, 1.698, 5.108], [8.328, 8.269, 15.161], [3.842, 9.555, 12.231], [6.109, 5.636, 7.74], [7.339, 0.576, 7.469], [0.611, 0.363, 9.491], [2.779, 5.827, 8.346], [5.842, 5.8, 6.153], [6.678, 1.872, 8.235], [9.803, 2.257, 7.913], [6.895, 0.259, 5.91], [4.282, 8.789, 9.397], [1.824, 0.936, 11.851], [0.47, 6.076, 11.935], [10.271, 7.116, 8.125], [10.006, 3.238, 6.594], [1.843, 0.48, 14.439], [8.132, 1.232, 15.255], [5.298, 10.439, 5.912], [9.513, 5.371, 11.854], [8.852, 4.132, 12.619], [10.113, 4.796, 7.04], [2.876, 5.554, 6.746], [8.895, 7.682, 8.784], [6.898, 1.928, 9.809], [0.041, 2.378, 10.574], [8.091, 3.254, 11.538], [8.878, 0.404, 16.458], [3.369, 9.973, 16.499], [8.03, 8.326, 7.579], [6.011, 5.36, 10.279], [1.516, 6.285, 6.161], [4.018, 0.543, 12.987], [0.427, 0.834, 11.072], [4.183, 9.732, 8.078], [5.299, 5.848, 12.73], [0.881, 2.665, 5.945], [4.234, 6.1, 6.022], [9.229, 8.627, 10.054], [5.17, 8.853, 12.904], [4.289, 9.779, 10.687], [2.644, 6.24, 9.886], [3.01, 3.944, 6.553], [10.464, 6.344, 6.701], [6.355, 4.455, 5.338], [4.367, 0.51, 7.116], [9.971, 3.358, 13.622], [2.552, 8.801, 12.74], [6.387, 6.387, 9.132], [2.219, 2.569, 6.864], [7.271, 3.165, 5.752], [0.418, 1.939, 9.027], [5.594, 7.813, 9.263], [9.401, 7.14, 5.695], [5.075, 1.674, 8.018], [9.255, 7.048, 18.043], [9.199, 10.078, 23.464], [3.846, 10.071, 19.569], [9.128, 9.083, 14.007], [5.699, 8.615, 22.07], [9.633, 5.72, 19.727], [2.199, 0.838, 21.884], [2.2, 3.363, 22.072], [7.45, 0.872, 23.84], [0.544, 8.384, 18.197], [9.624, 4.389, 16.25], [7.356, 9.975, 20.101], [7.448, 7.496, 22.36], [3.948, 6.122, 23.831], [2.467, 7.724, 18.344], [7.508, 8.572, 18.632], [2.2, 10.08, 23.465], [3.95, 8.93, 23.891], [9.197, 0.832, 21.881], [5.63, 0.675, 19.711], [7.448, 2.023, 20.153], [8.619, 1.298, 17.804], [1.368, 2.755, 15.85], [7.379, 7.114, 20.111], [2.266, 4.147, 17.273], [3.95, 0.872, 23.835], [2.2, 8.613, 22.073], [9.432, 9.474, 18.891], [5.7, 6.089, 21.879], [2.166, 6.132, 19.772], [3.949, 2.247, 22.365], [9.199, 3.358, 22.075], [5.699, 4.832, 23.461], [7.446, 3.682, 23.89], [3.948, 7.498, 22.362], [8.384, 3.328, 15.272], [7.448, 8.93, 23.887], [4.096, 8.885, 17.977], [4.008, 1.982, 20.314], [0.451, 3.679, 23.89], [3.42, 4.97, 18.797], [5.7, 10.081, 23.464], [9.201, 8.609, 22.072], [0.447, 6.12, 23.84], [9.093, 0.723, 19.778], [3.934, 7.167, 20.325], [9.203, 6.082, 21.879], [2.309, 1.041, 19.744], [2.194, 6.086, 21.881], [3.95, 3.682, 23.89], [0.693, 4.776, 20.311], [1.827, 0.827, 16.54], [0.449, 7.493, 22.365], [10.439, 0.146, 16.17], [5.533, 6.159, 19.682], [8.782, 4.136, 18.893], [0.45, 8.929, 23.892], [7.449, 6.123, 23.832], [5.653, 1.987, 18.171], [2.199, 4.83, 23.463], [7.448, 2.245, 22.366], [0.461, 7.444, 20.134], [0.839, 5.682, 18.037], [0.45, 2.244, 22.364], [5.699, 3.364, 22.07], [6.94, 3.603, 16.635], [6.147, 4.361, 19.295], [0.384, 1.641, 20.195], [5.702, 0.838, 21.883], [9.199, 4.83, 23.464], [0.447, 0.87, 23.836], [5.666, 7.383, 18.103], [9.202, 8.711, 11.858], [7.746, 4.448, 13.789], [0.107, 7.632, 12.386], [7.288, 3.229, 18.622], [1.466, 5.265, 15.629], [3.953, 4.007, 16.298], [5.182, 1.649, 15.277], [5.238, 2.799, 16.571], [6.749, 8.171, 14.745], [1.247, 3.912, 14.297], [6.21, 7.38, 13.117], [8.902, 6.805, 15.381], [5.382, 3.328, 11.63], [0.933, 8.938, 14.212], [0.644, 7.914, 16.198], [3.525, 5.273, 10.862], [5.953, 9.841, 18.092], [2.561, 2.886, 13.482], [6.142, 0.203, 14.1], [10.321, 6.084, 16.439], [1.42, 10.269, 18.346], [1.32, 5.337, 13.06], [2.429, 2.176, 18.029]]}, "structure_after_r2SCAN": {"cell_angstrom": [10.5, 10.5, 29.0], "elements": "O Si O O O O O O O O O O O Si Si Si O O Si Si O O O O Si Si O Si Si O Si O Si O O O O Si O Si Si O O O Si O O O O O Si O O O O O O O Si O Si O Si O O Si Si Si Si O O O O Hf O O O Hf O O O Hf O O Hf O O Hf Hf O O Hf O O O O Hf O O O O Hf Hf O Hf O Hf Hf O Hf O O O Hf O O Hf O O Hf O O O Hf Hf O Hf O O O O Hf Hf O O Hf O O O O O Hf O O Ti O O Ti O O O Ti O Ti Ti O O Tb O O O O Tb Ti O O O", "tags": "10011000111011110011001000001110011011000111110101101001111000011100110012112122211122112221111112212122222121121222112122112111221221122111222111111111111111111111111", "positions_angstrom": [[6.854, 1.181, 12.331], [8.002, 7.991, 5.994], [7.133, 3.147, 7.365], [8.006, 6.476, 9.33], [1.197, 6.211, 10.493], [8.863, 3.274, 5.457], [6.727, 7.056, 5.608], [1.797, 2.548, 8.444], [7.592, 7.845, 12.156], [8.333, 9.49, 16.477], [3.143, 7.81, 9.811], [3.029, 1.208, 6.53], [10.055, 10.468, 11.988], [6.782, 2.45, 11.36], [2.69, 1.444, 13.228], [5.034, 4.936, 11.449], [7.755, 9.486, 5.332], [6.931, 1.698, 5.108], [8.387, 8.395, 15.173], [3.93, 9.651, 12.257], [6.109, 5.636, 7.74], [7.339, 0.576, 7.469], [0.668, 0.388, 9.52], [2.779, 5.827, 8.346], [5.842, 5.8, 6.153], [6.678, 1.872, 8.235], [9.803, 2.257, 7.913], [6.895, 0.259, 5.91], [4.35, 8.806, 9.405], [1.903, 1.085, 11.857], [0.502, 6.182, 11.942], [10.271, 7.116, 8.125], [10.006, 3.238, 6.594], [1.999, 0.629, 14.454], [8.32, 1.384, 15.246], [5.298, 10.439, 5.912], [9.57, 5.44, 11.817], [8.927, 4.206, 12.607], [10.113, 4.796, 7.04], [2.876, 5.554, 6.746], [8.895, 7.682, 8.784], [6.911, 1.989, 9.802], [0.05, 2.408, 10.566], [8.132, 3.322, 11.553], [9.054, 0.544, 16.443], [3.599, 10.19, 16.547], [8.03, 8.326, 7.579], [6.03, 5.386, 10.288], [1.516, 6.285, 6.161], [4.124, 0.667, 12.958], [0.511, 0.897, 11.09], [4.183, 9.732, 8.078], [5.318, 5.914, 12.739], [0.881, 2.665, 5.945], [4.234, 6.1, 6.022], [9.2, 8.65, 10.054], [5.221, 8.938, 12.994], [4.39, 9.789, 10.703], [2.69, 6.259, 9.888], [3.01, 3.944, 6.553], [10.464, 6.344, 6.701], [6.355, 4.455, 5.338], [4.367, 0.51, 7.116], [10.069, 3.449, 13.59], [2.595, 8.955, 12.738], [6.414, 6.39, 9.128], [2.219, 2.569, 6.864], [7.271, 3.165, 5.752], [0.419, 1.947, 9.029], [5.665, 7.841, 9.249], [9.401, 7.14, 5.695], [5.075, 1.674, 8.018], [9.466, 7.233, 18.028], [9.422, 10.259, 23.469], [4.047, 10.26, 19.57], [9.085, 9.244, 13.979], [5.922, 8.796, 22.075], [9.833, 5.913, 19.735], [2.422, 1.019, 21.889], [2.423, 3.544, 22.077], [7.673, 1.053, 23.844], [0.745, 8.561, 18.186], [9.825, 4.562, 16.168], [7.587, 10.162, 20.119], [7.671, 7.677, 22.365], [4.171, 6.303, 23.836], [2.672, 7.921, 18.353], [7.726, 8.763, 18.649], [2.423, 10.261, 23.47], [4.173, 9.111, 23.896], [9.42, 1.013, 21.886], [5.841, 0.858, 19.722], [7.664, 2.21, 20.142], [8.841, 1.459, 17.784], [1.489, 2.891, 15.866], [7.624, 7.287, 20.122], [2.449, 4.303, 17.267], [4.173, 1.053, 23.84], [2.423, 8.794, 22.078], [9.64, 9.662, 18.874], [5.923, 6.27, 21.884], [2.382, 6.315, 19.769], [4.172, 2.428, 22.37], [9.422, 3.539, 22.08], [5.922, 5.012, 23.466], [7.669, 3.863, 23.895], [4.171, 7.68, 22.367], [8.544, 3.479, 15.273], [7.671, 9.111, 23.892], [4.317, 9.057, 17.997], [4.227, 2.164, 20.311], [0.674, 3.86, 23.895], [3.568, 5.11, 18.785], [5.923, 10.262, 23.469], [9.424, 8.79, 22.077], [0.67, 6.301, 23.845], [9.31, 0.908, 19.776], [4.163, 7.341, 20.318], [9.426, 6.263, 21.884], [2.527, 1.232, 19.739], [2.417, 6.268, 21.886], [4.173, 3.862, 23.895], [0.889, 4.975, 20.317], [2.001, 0.976, 16.551], [0.672, 7.674, 22.37], [10.606, 0.225, 16.136], [5.785, 6.355, 19.707], [8.979, 4.336, 18.879], [0.673, 9.11, 23.897], [7.672, 6.304, 23.836], [5.876, 2.155, 18.153], [2.422, 5.012, 23.468], [7.671, 2.426, 22.37], [0.67, 7.631, 20.123], [1.023, 5.863, 18.028], [0.673, 2.425, 22.369], [5.922, 3.545, 22.075], [7.13, 3.801, 16.651], [6.325, 4.537, 19.304], [0.601, 1.826, 20.204], [5.925, 1.019, 21.888], [9.422, 5.011, 23.469], [0.67, 1.051, 23.841], [5.899, 7.558, 18.122], [9.197, 8.8, 11.856], [7.853, 4.572, 13.793], [0.099, 7.732, 12.384], [7.482, 3.427, 18.62], [1.666, 5.406, 15.628], [4.128, 4.157, 16.286], [5.426, 1.861, 15.218], [5.435, 2.969, 16.558], [6.805, 8.194, 14.831], [1.341, 4.05, 14.323], [6.235, 7.434, 13.189], [9.097, 6.991, 15.375], [5.438, 3.372, 11.674], [0.936, 9.149, 14.188], [0.86, 8.061, 16.179], [3.555, 5.276, 10.863], [6.162, 10.022, 18.127], [2.661, 3.03, 13.483], [6.304, 0.296, 14.112], [10.519, 6.268, 16.436], [1.594, 10.461, 18.347], [1.351, 5.487, 13.092], [2.632, 2.342, 18.015]]}, "notes_on_the_results": {"known_limit": "Where our DFT code holds a lanthanide's 4f shell in the core, it uses pslibrary's PAW files with an added f projector. That projector was set by agreement with VASP, so a repeat in VASP isn't wholly independent. "}, "run_times": ["melt and quench of 2 cells with the learned potential PET-MAD, 64 runs (167 atoms): 2,082 to 5,155 s each on 4 vCPUs (AMD EPYC, Intel Xeon).", "r²SCAN relaxation in our DFT code, 128 runs (167 atoms): 120 to 1,335 s each on 16 vCPUs (AMD EPYC, Intel Xeon).", "HSE06 single point in our DFT code, 4 runs (167 atoms): 457 to 1,070 s each on 16 vCPUs (AMD EPYC, Intel Xeon)."]}